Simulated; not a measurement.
{"step": "CHC(C)OH* → CHC(C)O* + H*", "face": "Ir(100)", "about": "Part of a network of reactions for the thermal atomic layer deposition of Ir on itself. The slab was cut from the crystal at rev-vdW-DF2's lattice (a = 3.859 Å), and is 7.7 Å thick, with its lowest 60% of atoms held. In rev-vdW-DF2 its surface energy is 22% above that of the lowest face that was tried, (111). In rev-vdW-DF2's tests of this slab with Cl, CO and an adatom, a finer k-mesh than the energies' moved an energy of adsorption by up to 0.009 eV (0.5%), a wider cell (where the site was the same) by 0.02 eV (0.9%), and more held layers by 0.06 eV (3.3%), where the percentages are of those energies' mean size. This face is as it was cut. A real clean Ir(100) takes on a denser, nearly hexagonal top layer, which many adsorbates undo, and which wasn't calculated.", "method": "Plane-wave PAW DFT in our DFT code. rev-vdW-DF2 made the structures and vibrations, from starts that learned potentials proposed, and r²SCAN+rVV10, optB88-vdW and RPBE are single points on those structures. optB88-vdW is close kin to rev-vdW-DF2, so their agreement shows little, and RPBE has no dispersion, so it binds large fragments too weakly. A star marks what is adsorbed. Each fragment is alone in its cell on a clean face, where a film that grows is crowded and rough. Energies are electronic, with no zero-point energy unless they say so. The slab is Ir80, with its lowest 48 atoms held, in a cell of 1.19 nm² by 25 Å, with a dipole correction. Its k-mesh is 2×2 shifted for structures and 3×3 shifted for energies, which are extrapolated from a Gaussian smearing of 0.2 eV. Each energy had a search for lower electronic states. rev-vdW-DF2's also tested for a magnet, and the other methods have spin only where it found one. Wavenumbers are with the slab held still, so by the reduced mass the stretch of a bond to one of its atoms is too low, by up to about half where that atom is much the lighter. Reactants and products are each at their lowest found, and apart, from runs that aren't among those timed here. Atoms count as bonded within 1.22 times the sum of their covalent radii plus 0.1 Å, and hollows of different stacking aren't told apart.", "search": "The learned potential PET-MAD began 18 scans and 40 guesses with the bonds half made, and refined the lowest, which it also tried at 24 other places. Another learned potential climbed from 32 copies of the lowest tops. DFT tried 3 of the lowest paths, and a lower one may exist. Moves between sites and conformers are taken to be faster than the step. One calculator jumped between all these structures, which is the likely cause of any warning on its trajectory's energy.", "known_errors": ["Against 15 barriers of small molecules on Ru, Rh, Ir and NiAl, derived from measurements (three are those of functionals that match molecular beams, one of them RPBE), the mean absolute error was 0.41 eV (46% of the mean size) in rev-vdW-DF2, 0.50 (55%) in r²SCAN+rVV10, 0.35 (39%) in optB88-vdW and 0.16 (18%) in RPBE. On average rev-vdW-DF2 put the 7 from the gas 0.56 eV (77%) too low, the 5 splittings on the surface 0.29 eV (31%) too low and the 3 recombinations 0.28 eV (22%) too high. In rev-vdW-DF2, 29 differences between them of over 0.2 eV (0.87 on average) were 58% off, and 86% had the right sign. So rev-vdW-DF2 missed our pass mark (0.2 eV and 25%, with differences under 50% off and 85% right in sign). RPBE met it. Trends between faces are barely tested. No measured case had a halogen, a precursor or a large ligand, or was on Mo or a silicide.", "A random 162 steps were searched again on PET-MAD alone, about three times as hard and from another seed. In rev-vdW-DF2 its top was over 0.1 eV lower (about 14% of a typical barrier) in 24, and that much higher in 11. Only 10 of the lower ones were converged saddles that lead to the products, and those were at most 0.5 eV lower.", "As a test of the program alone, VASP made r²SCAN+rVV10 single points on the same structures for 1099 steps of smaller fragments without spin. Its barriers differed from our DFT code's by a mean 0.004 eV (0.6% of their mean size), and by at most 0.03."], "outcome": "The top is a saddle that was converged on DFT's forces, with a negative curvature along its mode. DFT relaxations from its two sides gave the structures before and after it. Those could stop at 0.05 eV/Å, so either may be a shelf and no true minimum.", "top_above_the_reactants_eV": {"rev-vdW-DF2": 1.3, "r²SCAN+rVV10": 1.37, "optB88-vdW": 1.35, "RPBE": 1.38, "range": "0.08 eV, 6% of their mean size (0.07 eV without RPBE)"}, "reaction_energy_eV": {"rev-vdW-DF2": -0.08, "r²SCAN+rVV10": -0.13, "optB88-vdW": -0.08, "RPBE": -0.14, "range": "0.06 eV, 56% of their mean size (0.05 eV without RPBE)", "signs": "agree"}, "rates": {"about": "By transition-state theory, at kT/h over the highest in free energy of the top and the two sides, with no tunnelling, diffusion or count of equivalent paths. Where two fragments meet, a constant is per site, and is to be multiplied by both coverages. The adsorbate's atoms vibrate harmonically on a rigid slab, with imaginary modes and those under 50 cm⁻¹ raised to that, which understates the entropy of what is loosely bound.", "°C": [200, 300, 400], "forward": {"rev-vdW-DF2_zero_point_change_to_the_top_eV": -0.2, "rev-vdW-DF2_prefactor_over_the_top_at_300_°C_per_s": "4.6e+12", "log10_rate_constant_per_s": {"rev-vdW-DF2": [0.9, 3.0, 4.5], "r²SCAN+rVV10": [0.1, 2.3, 3.9], "optB88-vdW": [0.4, 2.6, 4.1], "RPBE": [0.0, 2.3, 3.9], "range": [0.9, 0.7, 0.6], "range_without_RPBE": [0.8, 0.7, 0.6]}}, "backward": {"rev-vdW-DF2_zero_point_change_to_the_top_eV": -0.03, "rev-vdW-DF2_prefactor_over_the_top_at_300_°C_per_s": "5.8e+12", "log10_rate_constant_per_s": {"rev-vdW-DF2": [-1.7, 0.9, 2.7], "r²SCAN+rVV10": [-3.0, -0.2, 1.7], "optB88-vdW": [-2.2, 0.4, 2.3], "RPBE": [-3.2, -0.3, 1.6], "range": [1.5, 1.2, 1.1], "range_without_RPBE": [1.3, 1.1, 1.0]}}}, "in_rev-vdW-DF2": {"apart": {"CHC(C)OH*": "C to 2 Ir (×2)", "CHC(C)O*": "C to 2 Ir (×2)", "H*": "H to 2 Ir"}, "along_the_path": {"before": {"eV_against_the_top_on_the_structures_mesh": -1.28, "parting_O5–H6_Å": 0.98, "bonded": "C to 2 Ir (×2)"}, "top": {"eV_against_the_top_on_the_structures_mesh": 0.0, "parting_O5–H6_Å": 1.44, "bonded": "C to 2 Ir (×2); C to 1 Ir; H to 1 Ir"}, "after": {"eV_against_the_top_on_the_structures_mesh": -1.34, "parting_O5–H6_Å": 3.92, "bonded": "C to 2 Ir (×2); H to 2 Ir"}}, "at_the_top": {"bonds_to_the_slab_Å": {"C1–Ir(s)": [1.92, 1.94], "C2–Ir(s)": [2.42], "C3–Ir(s)": [2.07, 2.18], "H6–Ir(s)": [1.87]}, "own_bonds_Å": {"C1–C2": 1.46, "C2–C3": 1.45, "C3–H4": 1.09, "C2–O5": 1.28}, "bader_charge_e": -0.48, "bader_charges_e": {"C1": -0.33, "C2": 0.77, "C3": -0.24, "H4": 0.09, "O5": -1.01, "H6": 0.25}, "work_function_eV": {"clean": 5.81, "with_it": 5.87}, "d_band_centre_of_the_bonded_atoms_when_clean_eV": -2.02, "largest_move_of_a_slab_atom_Å": 0.26, "wavenumbers_cm-1": "1357i 111 147 262 339 376 504 580 643 686 773 788 1000 1070 1206 1324 1447 3059", "structure_Å": "C1 0.00 0.00 1.18; C2 0.42 1.05 2.10; C3 -0.14 2.33 1.73; H4 -0.06 3.20 2.39; O5 1.38 0.73 2.89; H6 1.81 -0.29 1.97; Ir(s) 1.47 -0.80 0.19; Ir(s) -1.42 -0.68 0.09; Ir(s) 1.31 2.12 0.11; Ir(s) -1.43 2.14 0.12"}}, "run_times": ["a search for a fragment's poses with the learned potential PET-MAD (86 atoms): 1,351 s on 16 vCPUs (Intel Xeon).", "a search for a step's saddles with the learned potential PET-MAD (86 atoms): 954 s on 16 vCPUs (Intel Xeon).", "rev-vdW-DF2 search for a saddle and its ends in our DFT code, with the learned potential PET-MAD choosing the steps (86 atoms): 1,666 s on 16 vCPUs (AMD EPYC).", "rev-vdW-DF2 relaxation of a slab in our DFT code (80 atoms): 58 s on 16 vCPUs (Intel Xeon).", "rev-vdW-DF2 single point on a slab in our DFT code, with a search for lower electronic states, 3 runs (80 to 86 atoms): 29 to 641 s each on 16 vCPUs (AMD EPYC).", "r²SCAN+rVV10 single point on a slab in our DFT code, with a search for lower electronic states, 2 runs (80 to 86 atoms): 193 to 409 s each on 16 vCPUs (AMD EPYC, Intel Xeon).", "optB88-vdW single point on a slab in our DFT code, with a search for lower electronic states, 2 runs (80 to 86 atoms): 49 to 172 s each on 16 vCPUs (AMD EPYC, Intel Xeon).", "RPBE single point on a slab in our DFT code, with a search for lower electronic states, 2 runs (80 to 86 atoms): 56 to 73 s each on 16 vCPUs (AMD EPYC, Intel Xeon).", "searches for saddles and their ends with a learned potential, and not DFT (86 atoms): 14 s on one shared H100.", "rev-vdW-DF2 force constants of an adsorbate by finite differences in our DFT code (86 atoms): 1,500 s on 16 vCPUs (Intel Xeon)."]}